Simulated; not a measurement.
{"title": "the first reaction of F₂ near the C–Si dimer bond of (*Si)₂(*SiF)CF, on Si(100)-(2×1), with one F on each dimer atom", "sort": "an etchant's first reaction at a bond", "process": "chemical etching, by neutral molecules or atoms in a vacuum, with no ions, light or solvent", "equation": "the surface + F₂(g) → F (on a further Si42) + F (on a further Si43 and its neighbour Si52), with the surface's Si43–Si52 parted", "notation": "A star marks an atom that is bound to the rest of the solid, a dot a dangling bond, and (g) one molecule or atom in the gas.", "surface": "Si(100)-(2×1), with one F on each dimer atom. C took the place of the reacting Si atom.", "molecules": ["F₂, fluorine"], "method": {"slab": "The slab was cut from the bulk crystal, with 7 atomic layers and an H-capped back. The lowest 2 layers and their H are held. For this record DFT relaxed all but the 32 held atoms of the slab's 80 (Si₅₅CH₁₆F₈), in a periodic cell of 10.87 by 10.87 Å at 90° (1.18 nm²) that is 27.5 Å high. The cell's sides and the held atoms' places were set beforehand, with our DFT code, another plane-wave PAW code.", "dft": "Plane-wave PAW DFT in VASP 6.6.1, with a cutoff of 500 eV, a 2×2 mesh of k-points shifted from Γ by 0.5 and 0.5 of a step, Gaussian smearing of 0.01 eV and a dipole correction. Each gas is one molecule in a box, at the same cutoff. The PAW datasets are VASP's C_GW_new, F_GW_new, H_GW and Si, whose projectors are applied in real space on slabs. Structures were converged on r²SCAN+rVV10's own forces, to 0.03 eV/Å unless a doubt says otherwise, by our optimiser, in which a learned potential only chooses the next point. Each energy is then a single point from a fresh start, with its total moment held at a whole number. Where a closed shell on a slab had orbitals that polarise easily, or a narrow gap, a start with opposed moments was tried too, and a triplet if that won, if the gap was narrow or, in r²SCAN+rVV10, if one atom had filled and empty levels close together. A molecule with a small gap was tried at other total moments. Other methods began from r²SCAN+rVV10's moments, and on a slab kept an open shell's total. The lowest state is given, and that search can miss a lower one. The values in HSE06-D3(BJ), rev-vdW-DF2 and RPBE are such single points on r²SCAN+rVV10's structures, and not those methods' own minima or saddles. RPBE has no dispersion term, so can put a state that dispersion binds, as it does a large adsorbed molecule, far too high. Short launches in RPBE start each run, seed its spins, and print the charges of r²SCAN+rVV10's orbitals, which they then hold still. Their energies and forces, of which VASP can warn, aren't used. HSE06's exact exchange is on VASP's coarser grid (PRECFOCK = Fast), which by an estimate puts about 1% of such cases off by 0.02 to 0.05 eV, or over 10% of a small value.", "search": "Paths were searched with the potential PET-MAD (PET-MAD-S 1.6, learned from r²SCAN without spin), with D3(BJ) added. From 3 choices of reacting atoms it relaxed 80 poses with the bonds half made, tried to climb from 16 of them to saddles, and drove the bonds from 10 other starts, and found 10 paths, repeats included. The choices were of these sorts: end on; side on. 3 of the lowest paths were then tried in DFT. The record gives one that runs downhill from the gas if there is one, and otherwise the lowest, preferring those without side reactions. Each saddle has a negative curvature in DFT, and was followed down on both sides. A lower path, or another reaction altogether, may exist. Any barrier between the gas and the path's start wasn't searched for in DFT. Beside those counts, a second search from 39 new starts, with another learned potential, offered DFT no further path. Paths that begin after some other reaction were refused.", "zero_point_terms": "They are harmonic, from the vibrations of 7 atoms at and around the reacting bonds, with all the others held. DFT's are from central differences of 0.03 Å, which soften the turning of an X–H, so that a free H₂'s or HF's reads up to about 200i cm⁻¹. "}, "known_errors": ["Where 17 saddles from the same search were set against experiments, mostly for small molecules on silicon and metals, r²SCAN+rVV10's energy from the gas was off by 0.38 eV on average (70% of their mean size), and too low in 16. Against seven measured activation energies of eliminations from silanes, halodisilanes and germanes in the gas, r²SCAN+rVV10 with zero-point terms was off by 0.18 eV on average (8%), and missed our mark on the changes between like reactions (0.28 eV off, or about 100% of their mean size). On those molecules ωB97M-V (7%) and CCSD(T) (5%) met our marks. The highest step of one atom's removal didn't predict the measured activation energies of eight whole etches of Si and SiO₂, and missed our mark. Three of those, all by halogens or their atoms, had a stage for which no path to a stable product was found, and the other five were off by 0.8 eV on average (about 80%). These checks, and any counts of repeated searches, are from calculations in our DFT code, another code. The quickest 26 of 28 steps that were searched afresh in both codes had the same sort of outcome, though in one a search found only a part of the path. Their r²SCAN+rVV10 barriers and other energies differed by a mean 0.018 eV (under 2%), and by at most 0.05 eV but for two reaction energies (0.13 and 0.28 eV), whose searches probably found different products. The other 2 weren't compared.", "In a random 44 steps with a whole barrier, a harder search from another seed moved that by a mean 0.04 eV (3%), and lowered no highest saddle by over 0.05 eV, but in two it found only a barrier 0.3 or 0.5 eV (5 or 48%) higher. Of eight with a partial or stray path, it lowered one by 1.05 eV (75% of those barriers' mean). Of 11 with no barrier, it gave a saddle in one. ", "Energies are electronic ones, extrapolated to no smearing, with no zero-point, thermal or entropy terms and no spin–orbit coupling. They hold for this slab and coverage, and the slab's size wasn't varied for this case.", "Only this bond was searched, so the etchant may react more easily at another. "], "doubts": ["Some of these results are doubtful; see the notes after them."], "reacting_bonds": {"mechanism_searched": "A search for the cleavage of just this bond found no path from the whole etchant and surface. So this one asked only for one F–F bond's parting beside it, and the equation tells what followed.", "how_the_search_began": "end on", "bonds_to_break": ["F81–F82"], "pairs_that_the_search_drew_together": ["Si52–F81"]}, "outcome": "One saddle was found on the path.", "values": [{"quantity": "barrier", "definition": "The energy of the saddle less that of the path's start.", "eV": {"r²SCAN+rVV10": 0.02, "HSE06-D3(BJ)": 0.09, "rev-vdW-DF2": -0.01, "RPBE": 0.05}, "agreement": "The slab's 3 methods with dispersion lie on both sides of zero, and span 0.10 eV.", "zero_point_term_to_add_eV": {"r²SCAN+rVV10": -0.03}}, {"quantity": "saddle's energy from the gas", "definition": "The energy of the saddle less that of the reactants apart. It's negative where the saddle lies below the gas's level.", "eV": {"r²SCAN+rVV10": -0.22, "HSE06-D3(BJ)": 0.02, "rev-vdW-DF2": -0.18, "RPBE": 0.22}, "agreement": "The slab's 3 methods with dispersion lie on both sides of zero, and span 0.24 eV, or 109% of r²SCAN+rVV10's value. RPBE, without dispersion, has the opposite sign to r²SCAN+rVV10.", "zero_point_term_to_add_eV": {"r²SCAN+rVV10": 0.0}}, {"quantity": "reverse barrier", "definition": "The energy of the saddle less that of the path's end.", "eV": {"r²SCAN+rVV10": 5.86, "HSE06-D3(BJ)": 5.81, "rev-vdW-DF2": 5.62, "RPBE": 5.3}, "agreement": "The slab's 3 methods with dispersion span 0.24 eV, or 4% of r²SCAN+rVV10's value.", "zero_point_term_to_add_eV": {"r²SCAN+rVV10": -0.05}}, {"quantity": "largest rise", "definition": "Each method's own largest rise from one state to a later one, between the reactants and the products, among the states that it calculated. In r²SCAN+rVV10 it's from the path's start to the saddle.", "eV": {"r²SCAN+rVV10": 0.02, "HSE06-D3(BJ)": 0.09, "rev-vdW-DF2": 0.0, "RPBE": 0.22}, "agreement": "The slab's 3 methods with dispersion span 0.09 eV.", "zero_point_term_to_add_eV": {"r²SCAN+rVV10": -0.03}}, {"quantity": "adsorption energy", "definition": "The energy of the path's start less that of the reactants apart. It's negative where the gas binds, before it reacts. Only places near the reacting sites were searched.", "eV": {"r²SCAN+rVV10": -0.25, "HSE06-D3(BJ)": -0.06, "rev-vdW-DF2": -0.17, "RPBE": 0.17}, "agreement": "The slab's 3 methods with dispersion agree on the sign, and span 0.19 eV, or 76% of r²SCAN+rVV10's value. RPBE, without dispersion, has the opposite sign to r²SCAN+rVV10.", "zero_point_term_to_add_eV": {"r²SCAN+rVV10": 0.03}}, {"quantity": "reaction energy", "definition": "The energy of the path's end less that of the reactants apart. It's negative where the step releases energy. The product is the minimum in which this path ends, and may not be the lowest.", "eV": {"r²SCAN+rVV10": -6.09, "HSE06-D3(BJ)": -5.78, "rev-vdW-DF2": -5.81, "RPBE": -5.08}, "agreement": "The slab's 3 methods with dispersion agree on the sign, and span 0.31 eV, or 5% of r²SCAN+rVV10's value. RPBE, without dispersion, has the same sign as r²SCAN+rVV10.", "zero_point_term_to_add_eV": {"r²SCAN+rVV10": 0.05}}], "rate_constants": {"about": "log₁₀ of rates in s⁻¹ over one saddle at one site, by harmonic transition-state theory. Each takes its method's energies, and r²SCAN+rVV10's quantum vibrations of the atoms that the zero-point terms cover, with those under 50 cm⁻¹ raised to that. The spread is that of the methods with dispersion. It isn't the whole error, since tunnelling, other paths, anharmonic motion and the other atoms' entropy are left out. None is given where a barrier is too low for the theory, or from a molecule that the method binds by under 3kT. They haven't been checked against measurements, and aren't rates of growth or etching.", "tables": [{"of": "From the gas over the saddle. It's for a free site and an ideal gas at 1 Torr, and holds while adsorbed molecules mostly desorb again. None is given where they would mostly fill the site.", "rates": [{"celsius": 25, "log10_per_second": {"r²SCAN+rVV10": null, "HSE06-D3(BJ)": 2.3, "rev-vdW-DF2": null, "RPBE": -1.0}}, {"celsius": 250, "log10_per_second": {"r²SCAN+rVV10": null, "HSE06-D3(BJ)": 2.7, "rev-vdW-DF2": 4.7, "RPBE": 0.8}}, {"celsius": 600, "log10_per_second": {"r²SCAN+rVV10": 4.6, "HSE06-D3(BJ)": 3.1, "rev-vdW-DF2": 4.3, "RPBE": 2.0}, "spread_in_decades": 1.5}]}, {"of": "Backwards from the path's end over the saddle. ", "rates": [{"celsius": 25, "log10_per_second": {"r²SCAN+rVV10": -84.6, "HSE06-D3(BJ)": -83.7, "rev-vdW-DF2": -80.6, "RPBE": -75.1}, "spread_in_decades": 4.0}, {"celsius": 250, "log10_per_second": {"r²SCAN+rVV10": -42.1, "HSE06-D3(BJ)": -41.6, "rev-vdW-DF2": -39.8, "RPBE": -36.7}, "spread_in_decades": 2.3}, {"celsius": 600, "log10_per_second": {"r²SCAN+rVV10": -19.5, "HSE06-D3(BJ)": -19.2, "rev-vdW-DF2": -18.1, "RPBE": -16.3}, "spread_in_decades": 1.4}]}]}, "notes": ["In the potential, 10 of the 10 paths that were found reached the product with no saddle."], "states": {"about": "All of these are r²SCAN+rVV10's, unless a key names another method. An atom's number is its place in the cell, and a bonded neighbour is any atom within about 1.3 times the sum of the covalent radii, which at a saddle can be a mere contact. Energies count from the surface before the step, with any arriving gas far away. An imaginary wavenumber is from DFT's curvature along a direction that the optimiser's model gave, so its size is roughly a lower limit. A slab's gap and edges are those of the whole thin slab at its k-points, surface states and underside included, so they aren't the material's own. Those points omit Γ, so they can overstate even the slab's gap, and serve only to compare states. Where a molecule has no bound empty level, its LUMO is a state of its box. The dipole is the whole cell's, and is positive where its positive end is on top. Bader's charges are left out where their basins were doubtful, and on a slab with covalent bonds between like atoms, where their signs can mislead. Hirshfeld's are on another scale, and are usually several times smaller. ", "in_order": [{"state": "the surface before the step", "is": "a minimum", "bonded_neighbours_Å": {"Si52": "F76 1.60, C49 2.02, Si44 2.37, Si43 2.37"}, "hirshfeld_charges_e": {"Si52": 0.26}, "gap_eV": {"r²SCAN+rVV10": 1.37, "HSE06-D3(BJ)": 1.84}, "band_edges_from_the_vacuum_eV": {"r²SCAN+rVV10": {"highest_filled": -6.78, "lowest_empty": -5.4}, "HSE06-D3(BJ)": {"highest_filled": -7.14, "lowest_empty": -5.3}}, "dipole_e_Å": -1.0}, {"state": "the arriving gas", "is": "a molecule of F₂", "lengths_Å": {"F81–F82": 1.4}, "bonded_neighbours_Å": {"F81": "F82 1.40", "F82": "F81 1.40"}, "hirshfeld_charges_e": {"F81": 0.0, "F82": 0.0}, "homo_lumo_gap_eV": {"r²SCAN+rVV10": 4.66, "HSE06-D3(BJ)": 7.13}}, {"state": "the path's start", "is": "a minimum", "energy_eV": -0.25, "lengths_Å": {"F81–F82": 1.41, "Si52–F81": 3.3}, "bonded_neighbours_Å": {"Si52": "F76 1.60, C49 2.02, Si44 2.37, Si43 2.37", "F81": "F82 1.41", "F82": "F81 1.41"}, "hirshfeld_charges_e": {"Si52": 0.25, "F81": 0.03, "F82": 0.03}, "gap_eV": {"r²SCAN+rVV10": 0.73, "HSE06-D3(BJ)": 1.83}, "dipole_e_Å": -0.99}, {"state": "the saddle", "is": "a saddle", "energy_eV": -0.22, "lengths_Å": {"F81–F82": 1.43, "Si52–F81": 3.16}, "bonded_neighbours_Å": {"Si52": "F76 1.60, C49 2.02, Si44 2.37, Si43 2.38", "F81": "F82 1.43", "F82": "F81 1.43"}, "hirshfeld_charges_e": {"Si52": 0.25, "F81": 0.02, "F82": 0.02}, "gap_eV": {"r²SCAN+rVV10": 0.38, "HSE06-D3(BJ)": 1.45}, "dipole_e_Å": -1.02}, {"state": "the path's end", "is": "a minimum", "energy_eV": -6.09, "lengths_Å": {"F81–F82": 2.95, "Si52–F81": 1.72}, "bonded_neighbours_Å": {"Si52": "F76 1.58, F81 1.72, C49 1.95, Si44 2.34", "F81": "Si52 1.72, Si43 1.89", "F82": "Si42 1.69"}, "hirshfeld_charges_e": {"Si52": 0.4, "F81": -0.06, "F82": -0.22}, "gap_eV": {"r²SCAN+rVV10": 1.33, "HSE06-D3(BJ)": 1.75}, "dipole_e_Å": -1.04, "other_bonds_since_the_reactants": "Si42–F82 and Si43–F81 formed, and Si43–Si52 parted"}]}, "structures": {"about": "Positions in Å of the reacting groups and the atoms that hold them, with the vacuum along +z. The minima and saddles are r²SCAN+rVV10's. The slab is periodic in its plane, so two bonded atoms may be printed a cell apart.", "the path's start": "Si42 6.81 -1.45 13.76; Si43 3.99 1.47 13.72; Si44 6.69 4.16 13.70; C49 3.23 4.92 14.55; Si52 4.66 3.50 14.74; F76 4.81 3.39 16.33; F81 5.44 0.92 16.63; F82 5.44 -0.49 16.63", "the saddle": "Si42 6.80 -1.46 13.78; Si43 3.99 1.47 13.72; Si44 6.69 4.15 13.69; C49 3.23 4.92 14.55; Si52 4.66 3.51 14.74; F76 4.81 3.41 16.33; F81 5.45 0.81 16.17; F82 5.46 -0.55 16.62", "the path's end": "Si42 6.57 -1.22 14.20; Si43 3.81 1.19 13.49; Si44 6.69 4.21 13.63; C49 3.19 5.02 14.58; Si52 4.78 3.95 14.95; F76 5.02 4.11 16.50; F81 4.44 2.26 14.92; F82 5.67 -0.38 15.35"}, "notes_on_the_results": {"doubts": ["By the path's end, Si43–Si52 parted too. The search didn't ask for that, and the energies include it."]}, "run_times": ["r²SCAN+rVV10 relaxation in VASP, with the learned potential PET-MAD choosing the steps, 2 runs (80 atoms): 794 to 811 s each on 16 vCPUs (AMD EPYC).", "r²SCAN+rVV10 single point in VASP, after a rough start in RPBE, 11 runs (80 to 82 atoms): 242 to 3,114 s each on 32 vCPUs (AMD EPYC, Intel Xeon).", "search for the step's paths with the learned potential PET-MAD and D3(BJ), 2 runs (82 atoms): 950 to 4,314 s each on 16 vCPUs (AMD EPYC).", "starts for a second search with the learned potential PET-MAD and D3(BJ), 2 runs (82 atoms): 172 to 287 s each on 8 vCPUs (AMD EPYC).", "searches for saddles and their ends with a learned potential, and not DFT, 2 runs (82 atoms): 113 to 296 s each on one shared H100.", "search for the lowest product with the learned potential PET-MAD and D3(BJ) (82 atoms): 201 s on 16 vCPUs (Intel Xeon).", "r²SCAN+rVV10 relaxation of a molecule in VASP, with the learned potential PET-MAD choosing the steps (2 atoms): 123 s on 8 vCPUs (AMD EPYC).", "r²SCAN+rVV10 single point of a molecule in VASP, after a rough start in RPBE (2 atoms): 95 s on 8 vCPUs (AMD EPYC).", "r²SCAN+rVV10 relaxation in VASP, with the learned potential PET-MAD choosing the steps, 6 runs (80 to 82 atoms): 285 to 1,120 s each on 32 vCPUs (AMD EPYC, Intel Xeon).", "rev-vdW-DF2 single point of a molecule in VASP, after a rough start in RPBE (2 atoms): 82 s on 8 vCPUs (AMD EPYC).", "RPBE single point of a molecule in VASP, after a rough start in RPBE (2 atoms): 48 s on 8 vCPUs (AMD EPYC).", "HSE06-D3(BJ) single point of a molecule in VASP, after a rough start in RPBE (2 atoms): 30 s on 8 vCPUs (AMD EPYC).", "rev-vdW-DF2 single point in VASP, after a rough start in RPBE, 6 runs (80 to 82 atoms): 217 to 3,043 s each on 16 vCPUs (AMD EPYC, Intel Xeon).", "RPBE single point in VASP, after a rough start in RPBE, 6 runs (80 to 82 atoms): 134 to 1,268 s each on 16 vCPUs (AMD EPYC).", "HSE06-D3(BJ) single point in VASP, after a rough start in RPBE, 6 runs (80 to 82 atoms): 591 to 2,754 s each on 32 vCPUs (AMD EPYC, Intel Xeon).", "r²SCAN+rVV10 force constants by finite differences in VASP, 6 runs (80 to 82 atoms): 2,890 to 5,038 s each on 32 vCPUs (AMD EPYC, Intel Xeon).", "r²SCAN+rVV10 force constants by finite differences in VASP (2 atoms): 323 s on 8 vCPUs (AMD EPYC).", "r²SCAN+rVV10 search for saddles and their ends in VASP, with the learned potential PET-MAD choosing the steps (82 atoms): 25,487 s on 32 vCPUs (AMD EPYC).", "search for open lines to the bond with the learned potential PET-MAD and D3(BJ) (82 atoms): 379 s on 16 vCPUs (Intel Xeon).", "search for an intact product with the learned potential PET-MAD and D3(BJ) (82 atoms): 287 s on 16 vCPUs (Intel Xeon)."]}